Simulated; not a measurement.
{"formula": "LiTaH4", "space_group": "P4/mmm", "property": "optical response and colour of a metal", "method": {"name": "r²SCAN", "program": "dft", "known_error": "In our tests on 21 metals, its reflectance near 633 nm missed the measured one by 4 percentage points in the median, but by 19 to 28 in copper, TiN and AuAl₂, and in an earlier test by 38 in VN."}, "notes": ["The spectrum is that of independent particles, without local fields or spin–orbit coupling. The free electrons' damping isn't calculated, but taken as 0.1 eV. The transitions between bands are smeared by 0.1 eV, and their lifetimes, which would smooth peaks and dips, are left out.", "A reflectance is a flat surface's at normal incidence, and the colour is that of its mirror reflection in daylight. They and ε are means over polarisations. The film is free-standing and has that mean ε, and the sunlight is AM1.5G. The sphere is far smaller than the wavelength, and a value for a range is a mean over photon energy.", "The lowest plasmon is taken as the first energy at which ε₁ rises through zero with an ε₂ under 2, or under 5 if that zero is sharp. The strongest peak of energy loss can lie far higher."], "values": {"unscreened_plasma_energy_of_free_electrons_eV": 3.16, "least_unscreened_plasma_energy_over_polarisations_eV": 1.19, "polarisation_of_plasmon_and_onset": "across c", "lowest_plasmon_eV": 7.56, "interband_onset_eV": null, "reflectance_percent": {"450 nm": 39, "550 nm": 49, "633 nm": 49, "650 nm": 49}, "permittivity_at_633_nm": {"ε1": -0.88, "ε2": 14}, "interband_ε2": {"0.5 eV": 15, "0.75 eV": 14, "1 eV": 15, "1.25 eV": 15, "1.5 eV": 19, "2 eV": 13, "3 eV": 6.1, "5 eV": 6.8}, "plasmonic_quality_−ε1/ε2_at_633_nm": 0.06, "colour_CIELAB": {"L*": 75, "a*": -2, "b*": 10, "C*": 11}, "sunlight_absorbed_by_an_opaque_piece_percent": 56, "daylight_through_a_10_nm_film_percent": 38, "width_of_hyperbolic_range_eV": 0.0, "absorption_of_a_small_sphere_in_water_um2_per_um3": {"400 to 700 nm": 21, "700 to 1350 nm": 3.9}, "mean_interband_ε2_from_800_to_2500_nm": 15}, "structure": {"cell": {"a": 2.993, "c": 5.004}, "sites": [["Li", "1a", 0, 0, 0], ["Ta", "1d", 0.5, 0.5, 0.5], ["H", "4i", 0, 0.5, 0.2569]], "relaxed_in": "r²SCAN", "starting_structure": "a calculated one from the Alexandria database"}, "ground_state": {"method": "r²SCAN", "program": "dft", "energy_above_hull_meV_per_atom": 0, "magnetic_order": "none"}, "notes_on_the_results": {"notes": ["The free electrons' plasma energy is 3.16 eV (3.8 across c and 1.2 along c). The plasmon is given for light polarised across c, where the crystal conducts best. That polarisation's ε₁ first rises through zero at 0.79 eV, but with an ε₂ of 24 that is too damped to count as a plasmon. The lowest zero that is sharp, or has little loss, is the plasmon at 7.56 eV. By axis, the lowest plasmons are: 7.56 eV (a zero at 0.79 eV is too damped) across c and none under 8 eV (a zero at 0.42 eV is too damped) along c.", "Up to 8 eV, the mean ε₂ of the transitions between bands has local peaks of 19 at 1.6 eV and 7.3 at 5.1 eV. For light polarised across c, the ε₂ of the transitions between bands is already over 1 at 0.3 eV, the lowest energy that is looked at, so no onset is given. A clear window, in which it stays under 1 just above the plasmon, is looked for only where the plasmon lies under 5 eV.", "At 633 nm, by axis, ε is −6.3 + 20i across c and 10 + 1.9i along c. Depending on the polarisation, it reflects 60% across c and 27% along c, a contrast of 33 points.", "Between 0.5 and 5 eV, a small sphere of it in water absorbs with its most prominent peak at 3.73 eV, where its cross-section for each volume is 43 μm² per μm³ and ε is −0.65 + 4.7i for the polarisation that absorbs most. The sphere's plasmon needs ε₁ near −3.5 and a small ε₂.", "From 5.18 eV to 7.55 eV, ε₁ is negative for one polarisation and positive for another, and that is the widest of several such stretches. But to count as hyperbolic it has to be larger in size than ε₂ in both, and no such range is 0.05 eV wide. Within that stretch it comes nearest at 5.72 eV, where ε is −1.4 + 5.7i across c and 6.4 + 3.5i along c."]}, "run_times": {"this_property": ["r²SCAN single point with independent-particle optics (6 atoms, 1,200 k-points, 600-point k-mesh for the optics, 34 bands, k·p interpolation between the k-points): 19 s on 4 vCPUs (Intel Xeon)."]}}